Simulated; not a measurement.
{"formula": "ScTaGa", "space_group": "P4/nmm", "property": "plasma frequency and Fermi velocity", "method": {"name": "r²SCAN", "program": "The DFT code and BoltzTraP2 26.3.1", "known_error": "In our tests on 28 metals, its plasma frequencies missed the measured ones by 13% in the median and were mostly too high, most of all in the magnets Fe and FeSn, at 1.7 and 2.6 times the measured."}, "notes": ["BoltzTraP2 interpolated the bands from 429 irreducible k-points. The sums over the Fermi surface are at 300 K, without spin–orbit coupling. The plasma frequency is Drude's, unscreened. All electrons are taken to have one mean free path λ, which isn't calculated. Correlations that make electrons heavier are left out."], "structure": {"origin_choice": 2, "cell": {"a": 3.928, "c": 7.517}, "sites": [["Sc", "2c", 0.25, 0.25, 0.3408], ["Ta", "2a", 0.75, 0.25, 0], ["Ga", "2c", 0.25, 0.25, 0.7329]], "relaxed_in": "r²SCAN", "starting_structure": "a calculated one from the Alexandria database"}, "values": {"plasma_frequency_eV": 3.69, "rms_fermi_velocity_1e5_m_per_s": 5.6, "resistivity_times_mean_free_path_1e-16_ohm_m2": 21.6, "lowest_plasma_frequency_eV": 0.98, "highest_plasma_frequency_eV": 4.47, "resistivity_times_mean_free_path_along_best_axis_1e-16_ohm_m2": 15.0, "resistivity_times_mean_free_path_along_worst_axis_1e-16_ohm_m2": 199}, "ground_state": {"method": "r²SCAN", "program": "dft", "energy_above_hull_meV_per_atom": 17, "magnetic_order": "none"}, "notes_on_the_results": {"notes": ["The plasma frequency is 4.47 eV in the ab plane and 0.98 along c, with a root mean square of 3.69. On their own k-mesh, these sums have 0.32 states per eV and atom at the Fermi level.", "The resistivity times λ is 15.0 × 10⁻¹⁶ Ω m² in the ab plane and 199 along c, with a harmonic mean of 21.6."]}, "run_times": {"this_property": ["r²SCAN single point with band energies, 2 runs (6 atoms, 384 k-points): 13 s (bands at 72 k-points) and 15 s (bands at 175 k-points) on 4 vCPUs (AMD EPYC).", "r²SCAN single point with band energies, 3 runs (6 atoms, 384 k-points): from 8 s to 8 s (both of those: bands at 320 k-points) on 16 vCPUs (AMD EPYC), summing to 24 s.", "BoltzTraP2, band interpolation and Boltzmann transport, 3 runs (6 atoms, 6 bands): from 5 s (72 irreducible k-points) to 6 s (429 irreducible k-points) on 4 vCPUs (AMD EPYC), summing to 16 s.", "Together these used 9.3 vCPU-minutes."]}}